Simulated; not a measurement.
{"formula": "Sr2Pd4CuSn3", "space_group": "P-4m2", "property": "relaxed structure and formation energy", "method": {"name": "r²SCAN", "program": "dft", "known_error": "On alloys and other crystals with few anions or none in our tests, it missed measured formation enthalpies by 0.05 eV per atom and volumes by 1.5% on average. Its competing phases and elements may have used any of our builds. Put on one zero, their energies agreed within 0.13 meV per atom in nine of ten, but about one magnetic run in fifty ended in another state."}, "notes": ["A learned potential took the relaxation's first steps, and DFT finished it. No distortion of lower symmetry was looked for, except any that an order of spins or orbitals brings, so the crystal may be unstable against one.", "The values with spin–orbit coupling rest on a further run, with no atom moved. All the others leave it out.", "The hull is built from a list of measured and predicted phases of these elements, in the same method. Most of those were relaxed by a learned potential and then loosely by DFT, which in a few left the potential's cell as it was.", "In our tests the cohesive energies of 22 transition metals missed by 0.4 eV per atom on average, and a compound carries its elements' errors in proportion.", "The states at the Fermi level are averaged over about 0.1 eV.", "A label such as Pd1 counts that element's sites, in the structure's order.", "The formation energy is relative to fcc Sr (ferromagnetic in r²SCAN, unlike the real metal; the moments lower that metal by about 8 meV per Sr atom), fcc Pd (ferromagnetic in r²SCAN, unlike the real metal; the moments lower that metal by about 10 meV per Pd atom), fcc Cu and grey Sn.", "Our list of phases has no other structure of this formula, so none was compared.", "r²SCAN puts grey tin, the reference for Sn, about 0.1 eV per atom too far below white tin, the metal (against the real difference in Mehl et al., arXiv:2010.07168). So a metal's formation energy can be about 0.1 eV too high for each Sn atom, as our fit to measured intermetallics also finds, with a wide scatter. That changes its energy above the hull only where elemental Sn is a competing phase."], "structure": {"cell": {"a": 4.548, "c": 10.738}, "sites": [["Sr", "2g", 0, 0.5, 0.2564], ["Pd", "1a", 0, 0, 0], ["Pd", "1b", 0.5, 0.5, 0], ["Pd", "2g", 0, 0.5, 0.625], ["Cu", "1c", 0.5, 0.5, 0.5], ["Sn", "1d", 0, 0, 0.5], ["Sn", "2g", 0, 0.5, 0.8721]], "relaxed_in": "r²SCAN", "before_relaxation": {"source": "a calculated one from the Alexandria database", "space_group": "P-4m2", "cell": {"a": 4.643, "c": 10.636}, "sites": [["Sr", "2g", 0, 0.5, 0.2548], ["Pd", "1a", 0, 0, 0], ["Pd", "1b", 0.5, 0.5, 0], ["Pd", "2g", 0, 0.5, 0.6238], ["Cu", "1c", 0.5, 0.5, 0.5], ["Sn", "1d", 0, 0, 0.5], ["Sn", "2g", 0, 0.5, 0.8741]]}}, "values": {"formation_energy_eV_per_atom": -0.638, "energy_above_hull_meV_per_atom": 33, "cohesive_energy_eV_per_atom": 4.0, "band_gap_eV": 0.0, "states_at_fermi_level_per_eV_per_atom": 0.47, "unenhanced_sommerfeld_coefficient_mJ_per_K2_per_mol_of_atoms": 1.1, "density_g_per_cm3": 7.63, "volume_Å3_per_atom": 22.21, "magnetic_order": "none", "formation_energy_with_spin_orbit_eV_per_atom": -0.634, "band_gap_with_spin_orbit_eV": 0.0, "states_at_fermi_level_with_spin_orbit_per_eV_per_atom": 0.47, "dimensions_of_bonding": 3, "is_polar": false, "nearest_neighbours_Å": {"Pd–Cu": 2.64, "Pd–Sn": 2.64, "Sr–Pd": 3.46}, "neighbours": {"Sr": "8 Pd (4 at 3.46 and 4 at 3.57 Å), 2 Cu at 3.47 Å and 6 Sn (2 at 3.47 and 4 at 3.50 Å) [1 more Sn at 4.13 Å]", "Pd1 and Pd2": "4 Sn at 2.66 Å, 4 Pd at 3.22 Å and 4 Sr at 3.57 Å", "Pd3": "2 Cu at 2.64 Å, 3 Sn (2 at 2.64 and 1 at 2.65 Å) and 4 Sr at 3.46 Å", "Cu": "4 Pd at 2.64 Å, 4 Sn at 3.22 Å and 4 Sr at 3.47 Å [distorted cuboctahedron]", "Sn1": "4 Pd at 2.64 Å, 4 Cu at 3.22 Å and 4 Sr at 3.47 Å [distorted cuboctahedron]", "Sn2": "5 Pd (1 at 2.65 and 4 at 2.66 Å) and 4 Sr at 3.50 Å [1 more Sr at 4.13 Å]"}, "lowest_mixture_of_other_formulas": [{"formula": "SrPd2Sn2", "space_group": "P2_1/m", "share_of_atoms": 0.5, "formation_energy_eV_per_atom": -0.747, "structure_is_from": "OQMD"}, {"formula": "SrPd2Sn", "space_group": "Pnma", "share_of_atoms": 0.4, "formation_energy_eV_per_atom": -0.744, "structure_is_from": "Alexandria"}, {"formula": "Cu", "share_of_atoms": 0.1}], "energy_above_that_mixture_meV_per_atom": 33}, "notes_on_the_results": {"notes": ["No lower state came from starting with parallel or opposed spins."]}, "run_times": {"relaxation_and_ground_state": ["The learned potential PET-MAD, first guess at the structure, which DFT may not use (10 atoms): 13 s on 4 vCPUs (AMD EPYC).", "r²SCAN single point, 11 runs: from 15 s (10 atoms, 144 k-points, light settings) to 60 s (20 atoms, 72 k-points, spin-polarised, light settings) on 4 vCPUs (AMD EPYC), summing to 5.3 min.", "r²SCAN single point (20 atoms, 72 k-points, spin-polarised, light settings): 30 s on 16 vCPUs (AMD EPYC).", "r²SCAN relaxation (10 atoms, 192 k-points, 6 steps): 20 s on 16 vCPUs (AMD EPYC).", "r²SCAN single point with band energies (10 atoms, 196 k-points, bands at 121 k-points): 11 s on 16 vCPUs (AMD EPYC).", "r²SCAN single point with density of states (10 atoms, 147 k-points, 1,176-point k-mesh for the density of states): 22 s on 16 vCPUs (AMD EPYC).", "r²SCAN+SOC single point with density of states (10 atoms, 147 k-points, 1,176-point k-mesh for the density of states): 36 s on 16 vCPUs (AMD EPYC).", "Together these used 54 vCPU-minutes."]}}